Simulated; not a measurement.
{"material": "amorphous SiO₂/largely crystalline HfO₂ with an oxide layer of 75% Mo and 25% P", "family": "dipole layers between amorphous silica and largely crystalline hafnia", "design": {"dopant": "Mo", "codopant": "P", "share": 25}, "added_cations_1e14_per_cm2": {"Mo": 5.44, "P": 1.81}, "method": "Learned potentials made this structure. NEP89 quenched the two films, and PET-MAD relaxed them, and then, with every mass set to 25 u, melted the middle of the stack at 5000 K, held it at 3200 K for 4.5 ps, cooled it to 1400 K in 9 ps and then to 100 K, and relaxed it. r²SCAN at 500 eV (PAW, Γ point, dipole correction) then relaxed it for up to 12 steps, towards 0.12 eV/Å. Atoms tagged 0 stayed where the potentials put them, and those tagged 2 moved as one body. The undoped stacks' and crystalline oxides' values were calculated beforehand in the DFT code, with the same PAW files. A threshold shift is the vacuum step of a blank, which is the same stack with a layer of HfO₂, less this stack's. In trials with P alone, no chain of bonds joined the silica to the hafnia in 3 of 16 cells. The shift of such a cell is that of two separate faces with the oxide between them, and not of a bonded gate stack.", "check_against_measurements": "This method missed its check: for six elements, differences between mean shifts were 0.32 V off, where 0.25 was allowed and predicting no change gives 0.44. That supports a large change's direction, and not its size. The other quantities are unchecked. No measured shift was compared for Mo. No measured shift was compared for P.", "limits": "There is no silicon channel, gate metal or fixed charge, and the layer was put at the interface by hand. The potentials have no explicit long-range electrostatics. PET-MAD's energies favour large dipoles more than r²SCAN's do, so it probably exaggerates differences between layers. The slab's free faces can set its gap. The melt's height is fixed by an assumed volume for each oxide, which the added thickness mostly repeats.", "note": "This is one small glass. Its step scatters from glass to glass by 0.6 to 1.2 V, depending on the layer, so only the mean of many is a prediction. A state's shares are as the DFT code divides it among the atoms, and another division would give other shares.", "zero_of_the_shifts": "The blank only adds HfO₂ to HfO₂, which should shift nothing, yet its vacuum step lies 0.26 ± 0.05 V from that of the stack with no layer, for an unknown cause. So the zero of these shifts is unsure by about that much, and those from the blank were mostly more negative than the measured ones. This layer's mean shift is negative from the blank and positive from the stack with no layer, so the calculation doesn't show which way it moves a threshold.", "r2SCAN": {"vacuum_step_hafnia_less_silica_eV": -1.35, "slab_gap_eV": 1.548, "highest_filled_state_shares": {"O": 0.95, "Si": 0.0, "Hf": 0.05, "P": 0.0, "Mo": 0.0}, "lowest_empty_state_shares": {"O": 0.4, "Si": 0.0, "Hf": 0.02, "P": 0.0, "Mo": 0.58}, "threshold_shift_V": -0.258, "largest_force_left_eV_per_angstrom": 1.318, "dopants": {"Mo": {"effective_coordination_number": 4.2, "oxygen_bond_angstrom": 1.814, "share_of_its_oxygens_on_Si": 0.0, "share_of_its_oxygens_on_Hf": 0.67}, "P": {"effective_coordination_number": 3.93, "oxygen_bond_angstrom": 1.536, "share_of_its_oxygens_on_Si": 0.12, "share_of_its_oxygens_on_Hf": 0.38}}, "Si_O_Si_bridges": 47, "oxygens_on_one_Si": 2, "O_O_bonds": 0}, "structure_from_the_learned_potentials": {"cell_angstrom": [10.5, 10.5, 31.0], "elements": "O O O Si O Si O Si O O O Si Si O Si O Si O O Si O O O Si Si O O O Si Si O Si O Si O Si O Si O Si O O Si O Si O O O O Si O O O O O O O O O O Si O Si O Si O O O O O Si O Hf Hf O Hf O O O O O O Hf O Hf Hf O Hf O Hf O O O O O Hf Hf Hf O O Hf O Hf O O O O Hf Hf O O O Hf O O O Hf O O Hf O O O Hf O O O O O O Hf O Hf O O O Hf O O Hf O O Hf O O O O P O O O O O O O O Mo Mo O O O O O O Mo O Mo O Mo P O O Mo O O", "tags": "1110100110100011111010010000001110010101011001001011010100111100100011102221121221221211112211121112121211212121221211222122212121112122121212211111111111111111111111111111111", "positions_angstrom": [[2.602, 5.933, 10.217], [3.091, 1.567, 11.891], [4.601, 0.296, 10.05], [3.048, 6.274, 8.68], [5.76, 5.463, 9.721], [3.704, 4.766, 6.214], [3.866, 1.414, 7.725], [3.388, 0.152, 11.123], [4.112, 8.309, 17.105], [5.513, 8.206, 5.6], [6.756, 4.394, 12.123], [8.765, 9.824, 6.532], [5.03, 0.634, 8.542], [2.208, 0.648, 5.776], [4.205, 8.271, 13.016], [5.81, 8.087, 12.704], [5.631, 7.018, 9.21], [7.931, 9.469, 11.661], [8.359, 1.363, 10.08], [8.962, 6.721, 6.724], [4.689, 5.774, 11.938], [8.94, 5.704, 8.003], [10.147, 10.12, 5.688], [3.093, 5.852, 11.77], [7.987, 1.631, 8.519], [7.657, 6.452, 5.753], [0.04, 3.918, 9.16], [5.44, 9.821, 7.65], [5.764, 9.775, 6.043], [8.961, 4.293, 8.8], [3.788, 9.649, 12.303], [7.081, 8.065, 11.673], [0.621, 1.458, 9.04], [3.611, 1.467, 6.124], [2.461, 5.691, 5.611], [8.167, 5.062, 11.753], [8.666, 0.412, 7.722], [9.882, 2.644, 12.675], [1.766, 6.825, 7.858], [0.843, 10.386, 9.317], [6.324, 6.992, 7.797], [8.294, 4.624, 10.199], [3.18, 3.08, 11.323], [6.371, 1.542, 8.592], [6.106, 6.777, 6.192], [9.153, 1.182, 12.419], [8.414, 3.063, 7.87], [5.112, 5.533, 5.788], [2.134, 10.117, 10.254], [1.471, 6.856, 6.249], [6.417, 7.998, 10.193], [10.09, 9.945, 10.287], [4.819, 0.511, 5.448], [2.626, 4.34, 12.25], [8.879, 8.308, 7.128], [4.737, 3.317, 10.946], [3.632, 4.993, 7.835], [3.628, 3.132, 5.802], [2.949, 7.244, 12.599], [0.479, 2.635, 11.476], [8.88, 0.202, 11.119], [8.03, 6.705, 11.909], [1.202, 9.896, 6.194], [1.726, 8.403, 5.715], [5.54, 4.688, 11.131], [1.096, 9.805, 7.799], [4.09, 7.516, 8.878], [7.354, 10.024, 5.716], [9.225, 4.166, 12.579], [2.42, 3.119, 9.898], [0.852, 2.786, 9.904], [10.402, 6.494, 5.982], [4.105, 9.381, 25.118], [9.361, 9.376, 25.13], [5.251, 0.628, 25.552], [3.365, 9.37, 21.448], [1.755, 4.261, 21.927], [0.325, 2.376, 23.734], [9.78, 6.113, 20.443], [5.577, 5.88, 23.733], [5.247, 4.13, 25.547], [1.425, 5.425, 19.502], [4.101, 5.877, 25.118], [8.107, 2.376, 23.547], [8.246, 9.432, 21.359], [1.442, 0.628, 24.016], [5.262, 6.17, 20.347], [5.734, 0.628, 19.948], [2.211, 0.977, 18.849], [7.93, 5.66, 21.222], [0.328, 9.377, 23.735], [8.102, 5.879, 23.547], [1.78, 0.632, 21.945], [2.53, 3.339, 18.01], [4.086, 4.021, 20.888], [1.437, 7.626, 24.012], [10.122, 3.12, 16.093], [8.136, 2.362, 21.453], [7.427, 7.611, 21.704], [2.811, 0.632, 25.491], [4.7, 7.519, 18.868], [0.004, 7.622, 25.546], [3.437, 6.072, 21.5], [5.247, 7.628, 25.549], [6.146, 6.359, 17.866], [9.986, 8.966, 20.549], [8.065, 0.628, 25.509], [5.413, 4.415, 19.288], [4.102, 2.377, 25.12], [6.84, 0.633, 21.781], [2.85, 5.874, 23.529], [0.467, 7.807, 17.976], [1.438, 4.126, 24.013], [2.856, 9.388, 23.53], [6.194, 0.599, 17.623], [5.582, 9.38, 23.739], [0.63, 0.344, 20.322], [9.949, 0.599, 18.654], [2.808, 4.129, 25.486], [9.359, 2.373, 25.13], [0.322, 5.875, 23.73], [9.401, 3.927, 21.394], [8.062, 7.628, 25.504], [6.693, 4.128, 24.029], [0.004, 4.124, 25.548], [7.673, 1.811, 19.484], [2.855, 2.375, 23.529], [9.438, 0.796, 21.457], [2.808, 7.63, 25.481], [1.893, 9.331, 20.08], [0.877, 7.484, 20.053], [1.008, 2.529, 20.348], [9.356, 5.874, 25.129], [2.74, 6.67, 15.89], [8.061, 4.127, 25.503], [8.111, 9.385, 23.548], [2.823, 2.542, 21.444], [0.008, 0.625, 25.55], [5.992, 3.801, 17.199], [6.697, 0.629, 24.033], [1.654, 7.419, 21.913], [5.581, 2.378, 23.74], [6.692, 7.629, 24.03], [6.882, 3.992, 21.959], [8.543, 1.75, 16.766], [4.188, 0.841, 21.267], [8.534, 6.652, 17.12], [3.178, 8.221, 15.882], [0.959, 4.616, 16.326], [4.286, 7.748, 22.117], [10.343, 2.633, 14.225], [9.993, 3.75, 18.558], [4.832, 9.307, 19.826], [1.037, 1.772, 16.747], [7.464, 9.836, 19.518], [5.073, 2.348, 19.053], [9.65, 8.008, 16.794], [8.308, 0.625, 18.102], [7.346, 4.723, 19.556], [6.472, 5.907, 15.16], [4.15, 8.331, 14.646], [10.119, 7.847, 15.195], [3.885, 5.431, 18.05], [8.473, 4.294, 16.103], [0.232, 4.232, 20.038], [2.042, 9.138, 15.845], [7.103, 5.394, 16.616], [5.842, 1.922, 15.3], [5.33, 2.021, 16.888], [2.261, 1.874, 17.646], [2.995, 7.206, 19.797], [3.548, 1.452, 16.781], [2.731, 4.969, 16.693], [3.65, 4.037, 15.633], [8.619, 9.526, 17.043]]}, "structure_after_r2SCAN": {"cell_angstrom": [10.5, 10.5, 31.0], "elements": "O O O Si O Si O Si O O O Si Si O Si O Si O O Si O O O Si Si O O O Si Si O Si O Si O Si O Si O Si O O Si O Si O O O O Si O O O O O O O O O O Si O Si O Si O O O O O Si O Hf Hf O Hf O O O O O O Hf O Hf Hf O Hf O Hf O O O O O Hf Hf Hf O O Hf O Hf O O O O Hf Hf O O O Hf O O O Hf O O Hf O O O Hf O O O O O O Hf O Hf O O O Hf O O Hf O O Hf O O O O P O O O O O O O O Mo Mo O O O O O O Mo O Mo O Mo P O O Mo O O", "tags": "1110100110100011111010010000001110010101011001001011010100111100100011102221121221221211112211121112121211212121221211222122212121112122121212211111111111111111111111111111111", "positions_angstrom": [[2.609, 5.934, 10.218], [3.077, 1.552, 11.881], [4.607, 0.301, 10.044], [3.048, 6.274, 8.68], [5.769, 5.423, 9.683], [3.704, 4.766, 6.214], [3.866, 1.414, 7.725], [3.382, 0.158, 11.09], [4.439, 8.208, 16.984], [5.513, 8.206, 5.6], [6.758, 4.294, 12.07], [8.765, 9.824, 6.532], [5.03, 0.634, 8.542], [2.208, 0.648, 5.776], [4.24, 8.269, 12.958], [5.844, 8.049, 12.705], [5.629, 6.987, 9.205], [7.962, 9.406, 11.645], [8.355, 1.338, 10.083], [8.962, 6.721, 6.724], [4.718, 5.728, 11.9], [8.94, 5.704, 8.003], [10.147, 10.12, 5.688], [3.119, 5.825, 11.762], [7.987, 1.631, 8.519], [7.657, 6.452, 5.753], [0.04, 3.918, 9.16], [5.44, 9.821, 7.65], [5.764, 9.775, 6.043], [8.961, 4.293, 8.8], [3.806, 9.613, 12.216], [7.116, 8.0, 11.668], [0.605, 1.451, 8.986], [3.611, 1.467, 6.124], [2.461, 5.691, 5.611], [8.181, 4.978, 11.785], [8.666, 0.412, 7.722], [9.948, 2.56, 12.647], [1.766, 6.825, 7.858], [0.833, 10.389, 9.296], [6.324, 6.992, 7.797], [8.334, 4.61, 10.217], [3.171, 3.056, 11.293], [6.371, 1.542, 8.592], [6.106, 6.777, 6.192], [9.185, 1.116, 12.415], [8.414, 3.063, 7.87], [5.112, 5.533, 5.788], [2.125, 10.134, 10.231], [1.471, 6.856, 6.249], [6.426, 7.94, 10.205], [10.088, 9.927, 10.256], [4.819, 0.511, 5.448], [2.632, 4.318, 12.224], [8.879, 8.308, 7.128], [4.721, 3.281, 10.898], [3.632, 4.993, 7.835], [3.628, 3.132, 5.802], [3.008, 7.199, 12.629], [0.488, 2.583, 11.411], [8.885, 0.166, 11.106], [8.036, 6.631, 11.937], [1.202, 9.896, 6.194], [1.726, 8.403, 5.715], [5.55, 4.63, 11.083], [1.096, 9.805, 7.799], [4.09, 7.516, 8.878], [7.354, 10.024, 5.716], [9.224, 4.054, 12.617], [2.426, 3.094, 9.86], [0.858, 2.768, 9.853], [10.402, 6.494, 5.982], [4.863, 8.954, 24.686], [10.119, 8.949, 24.698], [6.009, 0.2, 25.12], [4.09, 8.905, 21.004], [2.46, 3.844, 21.479], [1.083, 1.948, 23.302], [10.602, 5.673, 20.099], [6.335, 5.452, 23.301], [6.005, 3.703, 25.115], [2.263, 5.031, 19.171], [4.859, 5.45, 24.686], [8.865, 1.949, 23.115], [9.014, 9.024, 20.94], [2.2, 0.2, 23.584], [5.962, 5.794, 19.904], [6.507, 0.254, 19.518], [3.044, 0.614, 18.359], [8.717, 5.241, 20.779], [1.086, 8.95, 23.303], [8.86, 5.452, 23.114], [2.564, 0.164, 21.509], [3.375, 2.997, 17.581], [4.827, 3.61, 20.494], [2.195, 7.199, 23.58], [10.793, 2.789, 15.999], [8.911, 1.923, 21.026], [8.228, 7.194, 21.246], [3.569, 0.205, 25.059], [5.42, 7.188, 18.473], [0.762, 7.195, 25.113], [4.177, 5.668, 21.076], [6.005, 7.201, 25.117], [6.811, 6.236, 17.313], [10.724, 8.566, 20.068], [8.823, 0.201, 25.077], [6.133, 4.031, 18.889], [4.86, 1.95, 24.688], [7.604, 0.181, 21.358], [3.608, 5.447, 23.097], [1.074, 6.989, 17.6], [2.196, 3.698, 23.581], [3.614, 8.961, 23.098], [6.955, 0.18, 17.219], [6.34, 8.953, 23.306], [1.392, -0.044, 19.881], [10.704, 0.392, 18.261], [3.566, 3.702, 25.054], [10.117, 1.946, 24.698], [1.08, 5.448, 23.298], [10.159, 3.506, 20.99], [8.82, 7.201, 25.071], [7.451, 3.701, 23.597], [0.762, 3.697, 25.116], [8.368, 1.422, 19.131], [3.613, 1.948, 23.097], [10.218, 0.363, 21.056], [3.566, 7.202, 25.049], [2.623, 8.947, 19.581], [1.612, 7.088, 19.628], [1.835, 2.071, 19.965], [10.114, 5.447, 24.697], [3.28, 6.463, 15.697], [8.819, 3.7, 25.071], [8.869, 8.958, 23.116], [3.626, 2.08, 21.025], [0.766, 0.198, 25.118], [6.69, 3.514, 16.795], [7.455, 0.202, 23.601], [2.408, 7.051, 21.493], [6.339, 1.951, 23.307], [7.45, 7.202, 23.598], [7.643, 3.575, 21.479], [9.117, 1.507, 16.506], [4.95, 0.459, 20.817], [9.12, 6.649, 16.449], [3.435, 8.028, 15.859], [1.648, 4.305, 16.069], [5.035, 7.316, 21.732], [10.649, 2.485, 14.095], [10.869, 3.305, 18.266], [5.659, 8.902, 19.489], [1.876, 1.484, 16.282], [8.28, 9.454, 19.031], [5.833, 1.966, 18.616], [10.61, 7.657, 16.248], [9.09, 0.168, 17.675], [8.068, 4.507, 19.042], [7.271, 5.43, 14.66], [4.166, 8.519, 14.571], [10.98, 7.319, 14.666], [4.638, 5.115, 17.688], [9.28, 4.119, 16.084], [1.09, 3.832, 19.763], [2.13, 8.746, 16.054], [7.826, 5.178, 16.222], [6.728, 1.606, 14.914], [6.19, 1.685, 16.494], [3.107, 1.536, 17.178], [3.739, 6.894, 19.451], [4.393, 1.163, 16.287], [3.396, 4.682, 16.37], [4.248, 3.919, 15.152], [9.634, 9.281, 16.541]]}, "run_times": ["melt and quench of 2 cells with the learned potential PET-MAD, 64 runs (175 atoms): 2,249 to 5,786 s each on 4 vCPUs (AMD EPYC, Intel Xeon).", "r²SCAN relaxation, 127 runs (175 atoms): 171 to 1,363 s each on 16 vCPUs (AMD EPYC, Intel Xeon).", "HSE06 single point, 3 runs (175 atoms): 626 to 751 s each on 16 vCPUs (AMD EPYC).", "r²SCAN relaxation (175 atoms): 1,046 s on 16 vCPUs (Intel Xeon)."]}